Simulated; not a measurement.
{"formula": "ZnAlB", "space_group": "P-3m1", "property": "optical response and colour of a metal", "method": {"name": "r²SCAN", "program": "dft", "known_error": "In our tests on 21 metals, its reflectance near 633 nm missed the measured one by 4 percentage points in the median, but by 19 to 28 in copper, TiN and AuAl₂, and in an earlier test by 38 in VN."}, "notes": ["The spectrum is that of independent particles, without local fields or spin–orbit coupling. The free electrons' damping isn't calculated, but taken as 0.1 eV. The transitions between bands are smeared by 0.1 eV, and their lifetimes, which would smooth peaks and dips, are left out.", "A reflectance is a flat surface's at normal incidence, and the colour is that of its mirror reflection in daylight. They and ε are means over polarisations. The film is free-standing and has that mean ε, and the sunlight is AM1.5G. The sphere is far smaller than the wavelength, and a value for a range is a mean over photon energy. The dip is the lowest clear local minimum from 390 to 750 nm, and its place is only rough.", "The lowest plasmon is taken as the first energy at which ε₁ rises through zero with an ε₂ under 2, or under 5 if that zero is sharp. The strongest peak of energy loss can lie far higher."], "structure": {"cell": {"a": 2.97, "c": 9.443}, "sites": [["Zn", "2d", "1/3", "2/3", 0.1052], ["Al", "2c", 0, 0, 0.3249], ["B", "2d", "1/3", "2/3", 0.5068]], "relaxed_in": "r²SCAN", "starting_structure": "a calculated one from the Alexandria database"}, "values": {"unscreened_plasma_energy_of_free_electrons_eV": 7.64, "least_unscreened_plasma_energy_over_polarisations_eV": 5.27, "polarisation_of_plasmon_and_onset": "across c", "lowest_plasmon_eV": 5.51, "interband_onset_eV": null, "reflectance_percent": {"450 nm": 77, "550 nm": 73, "633 nm": 76, "650 nm": 77}, "permittivity_at_633_nm": {"ε1": -23, "ε2": 25}, "dip_in_reflectance": {"wavelength_nm": 580, "reflectance_percent": 71}, "interband_ε2": {"0.5 eV": 104, "0.75 eV": 49, "1 eV": 54, "1.25 eV": 47, "1.5 eV": 37, "2 eV": 24, "3 eV": 18, "5 eV": 2.7}, "plasmonic_quality_−ε1/ε2_at_633_nm": 0.91, "colour_CIELAB": {"L*": 89, "a*": 1, "b*": -3, "C*": 3}, "sunlight_absorbed_by_an_opaque_piece_percent": 23, "daylight_through_a_10_nm_film_percent": 15, "width_of_hyperbolic_range_eV": 0.0, "absorption_of_a_small_sphere_in_water_um2_per_um3": {"400 to 700 nm": 6.7, "700 to 1350 nm": 2.2}, "mean_interband_ε2_from_800_to_2500_nm": 54}, "ground_state": {"method": "r²SCAN", "program": "dft", "energy_above_hull_meV_per_atom": 50, "magnetic_order": "none"}, "notes_on_the_results": {"notes": ["The free electrons' plasma energy is 7.64 eV (8.6 across c and 5.3 along c). The plasmon is given for light polarised across c, where the crystal conducts best. With the transitions between bands, the lowest plasmon lies at 5.51 eV, where that polarisation's ε₁ rises through zero and ε₂, with the free electrons' part, is 2.3. With such a loss a zero counts only if its width is under a fifth of its energy, and this one's width is 0.60 eV. By axis, the lowest plasmons are: 5.51 eV across c and none under 8 eV (a zero at 0.83 eV is too damped) along c.", "Up to 8 eV, the mean ε₂ of the transitions between bands has a local peak of 6.2 at 7.2 eV. For light polarised across c, the ε₂ of the transitions between bands is already over 1 at 0.3 eV, the lowest energy that is looked at, so no onset is given. A clear window, in which it stays under 1 just above the plasmon, is looked for only where the plasmon lies under 5 eV.", "At 633 nm, by axis, ε is −31 + 24i across c and −6.2 + 28i along c. Depending on the polarisation, it reflects 82% across c and 63% along c, a contrast of 19 points.", "The absorption of a small sphere of it in water has no strong, clear peak between 0.5 and 5 eV, but rises to 203 μm² per μm³ by 5 eV. The sphere's plasmon needs ε₁ near −3.5 and a small ε₂.", "From 0.84 eV to 1.71 eV, ε₁ is negative for one polarisation and positive for another, and that is the widest of several such stretches. But to count as hyperbolic it has to be larger in size than ε₂ in both, and no such range is 0.05 eV wide. Within that stretch it comes nearest at 0.96 eV, where ε is −65 + 61i across c and 15 + 48i along c."]}, "run_times": {"this_property": ["r²SCAN single point with independent-particle optics (6 atoms, 900 k-points, 450-point k-mesh for the optics, 45 bands, k·p interpolation between the k-points): 35 s on 4 vCPUs (AMD EPYC)."]}}